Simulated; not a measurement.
{"formula": "KLiMnO2", "space_group": "C2/m", "property": "electronic permittivity and Born charges", "method": {"name": "HSE06 perturbation theory, with the ions held, on the structure from r²SCAN+U (U = 1.7 eV on Mn), in its magnetic order and averaged over that order's domains", "program": "dft", "known_error": "In our tests of HSE06 on 15 magnetic insulators, beside four in which it gave no value or didn't finish, the electronic permittivity was typically 6% from the measured one, and no crystal's mean error was much over 10%, except in two compounds of Eu, whose values were 20 and 51% too high."}, "notes": ["The indices and the reflectance, at normal incidence, hold well below the gap and above the vibrations, and the polarisability is by Clausius and Mossotti's relation. A single permittivity is a mean over directions, and the single index and the reflectance follow from the mean electronic permittivity. The principal indices are listed lowest first, and the birefringence is their spread.", "Tensors have x along a and y in the plane of a and b, and a Born tensor is that of the atom at its site's listed position, with a row for each direction of the field. An element's sites are numbered in the structure's order.", "The structure's stability wasn't tested in HSE06.", "The remaining notes are on the crystal's structure and ground state.", "In our tests on oxides of divalent Mn or Ni, the gap in r²SCAN with a U was mostly too narrow, by up to 1.8 eV.", "r²SCAN+U can choose the wrong magnetic order, or give one to a crystal that really has none."], "caution": "The crystal's structure or ground state is in some doubt; see the notes after the results.", "values": {"electronic_permittivity": 3.17, "refractive_index": 1.78, "principal_refractive_indices": [1.752, 1.78, 1.809], "birefringence": 0.057, "reflectance_below_the_gap": 0.079, "electronic_polarisability_Å3_per_formula_unit": 6.72, "electronic_permittivity_tensor": [[3.07, 0, 0], [0, 3.27, 0], [0, 0, 3.17]], "born_charges_e": [{"site": "K", "mean": 1.21, "tensor": [[1.19, 0, 0.03], [0, 1.09, 0], [0.03, 0, 1.37]]}, {"site": "Li", "mean": 0.94, "tensor": [[1.14, 0, 0.05], [0, 0.97, 0], [0.07, 0, 0.71]]}, {"site": "Mn", "mean": 1.69, "tensor": [[1.52, 0, -0.23], [0, 2.09, 0], [-0.26, 0, 1.45]]}, {"site": "O1", "mean": -1.84, "tensor": [[-2.3, 0, -0.04], [0, -1.5, 0], [-0.06, 0, -1.72]]}, {"site": "O2", "mean": -2.0, "tensor": [[-1.55, 0, 0.19], [0, -2.65, 0], [0.23, 0, -1.81]]}]}, "structure": {"cell": {"a": 11.075, "b": 3.377, "c": 8.339, "beta": 120.73}, "sites": [["K", "4i", 0.1586, 0, 0.1313], ["Li", "4i", 0.3375, 0, 0.5547], ["Mn", "4i", 0.0447, 0, 0.6832], ["O", "4i", 0.1626, 0, 0.5586], ["O", "4i", 0.4685, 0, 0.1935]], "relaxed_in": "r²SCAN+U (U = 1.7 eV on Mn)", "starting_structure": "a calculated one from the Materials Project"}, "ground_state": {"method": "r²SCAN+U", "program": "dft", "energy_above_hull_meV_per_atom": 0, "magnetic_order": "antiferromagnetic"}, "notes_on_the_results": {"notes": ["The remaining notes are on the crystal's structure and ground state.", "Learned potentials relaxed some other structures of this formula and put them higher, and DFT didn't calculate them, so one may still be lower."]}, "run_times": {"this_property": ["HSE06 single point (20 atoms, 18 k-points, spin-polarised): 37 s on 16 vCPUs (Intel Xeon).", "HSE06 DFPT permittivity and Born charges with their ground state (20 atoms, 18 k-points, further k-points of its own for the field's response, spin-polarised): 3.5 min on 32 vCPUs (AMD EPYC).", "Together these used 2.0 vCPU-hours."]}}